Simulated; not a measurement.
{"formula": "CsCdVCl6", "space_group": "C2", "property": "magnetic ordering temperature, exchange couplings and magnons", "method": {"name": "r²SCAN+U+rVV10 (U = 1 eV on V) fit to collinear orders' energies, with a classical Monte Carlo", "program": "The DFT code and UppASD 6.0.2", "known_error": "On oxides and fluorides with a U it was mostly too low, and came within a quarter of the measured ordering temperature for 7 of 9 in our first test but only 1 of 11 in a second, where it gave 0.1 to 2 times the measured one, and it was far too high for a ferromagnetic iodide."}, "notes": ["These values belong to the calculated collinear order, which may well not be the real one, and another order would have others.", "The couplings are from the energies of collinear orders, with the relaxed crystal held. 10 runs were made, in cells of up to 36 atoms. The k-meshes have 8 to 24 points.", "The model leaves out anisotropy, which can hold a collinear order against a small gain.", "The Curie–Weiss temperature is much rougher than an ordering temperature, and can have the wrong sign where couplings compete.", "A coupling's neighbours are the number of such pairs that an atom of its first site has, on average.", "With the same couplings, quantum spins S would have mean-field and Curie–Weiss temperatures (S + 1)/S times as large as these classical ones.", "With a U the couplings and magnons may still be too strong. Classical spins order too low, which can hide that in the temperature.", "The remaining notes are on the crystal's structure and ground state.", "The crystal's structure is within 0.1 Å of space group P312.", "In our tests on five chlorides and bromides, the gap in r²SCAN with a U was up to 1.5 eV too narrow.", "r²SCAN+U+rVV10 can choose the wrong magnetic order, or give one to a crystal that really has none.", "With a U, an order of the d orbitals can distort a crystal far more than it really does."], "caution": "Some of these results are doubtful; see the notes after them.", "structure": {"cell": {"a": 6.522, "b": 11.346, "c": 7.663, "beta": 90.17}, "sites": [["Cs", "2a", 0, 0, 0], ["Cd", "2b", 0, 0.3334, 0.5], ["V", "2b", 0, 0.6668, 0.5], ["Cl", "4c", 0.1238, 0.5121, 0.6876], ["Cl", "4c", 0.1635, 0.8075, 0.6851], ["Cl", "4c", 0.2003, 0.176, 0.682]], "relaxed_in": "r²SCAN+U+rVV10 (U = 1 eV on V)", "starting_structure": "a calculated one from the Alexandria database"}, "values": {"neel_temperature_K": null, "mean_field_temperature_K": null, "curie_weiss_temperature_K": -3.2, "model_keeps_the_order": false, "magnon_bandwidth_meV": null, "mean_spins_with_what_they_induce_μB": {"V": 2.0}, "chief_couplings": [{"pair": "V–V", "distance_Å": 6.52, "neighbours": 2, "spins": "parallel", "J_meV": -0.13}, {"pair": "V–V", "distance_Å": 6.54, "neighbours": 4, "spins": "opposed", "J_meV": -0.14}, {"pair": "V–V", "distance_Å": 7.66, "neighbours": 2, "spins": "opposed", "J_meV": -0.01}]}, "ground_state": {"method": "r²SCAN+U+rVV10", "program": "dft", "energy_above_hull_meV_per_atom": 46, "magnetic_order": "antiferromagnetic"}, "notes_on_the_results": {"notes": ["They are fitted to E = −Σ J e·e over pairs of unit vectors, so a positive J favours parallel spins. There are 3 couplings, out to 7.7 Å, which take in those of longer bonds. The fit misses the energies by 0.00 meV per spin, where those energies span 0.57 meV per spin.", "All of one atom's couplings add up to: V +0.30 meV. In such a sum each counts as positive where it favours this order. In the model, parallel spins lie 0.56 meV per spin above this order, with the structure held.", "Cooled in UppASD, the model ends in a spiral or canted state, 0.06 meV per spin below this order. That gain is 30.0% of the cooled state's energy. In that state the V–V pairs at 6.52 Å that are parallel in this order have a mean cosine of −0.50, and the V–V pairs at 6.54 Å that are opposed in this order have a mean cosine of −0.50.", "In a classical Monte Carlo (UppASD) the cooled state orders at 0.65 K, against 1.6 K in mean field. Since that state isn't the collinear order that was calculated, neither of its temperatures is given as a value.", "The remaining notes are on the crystal's structure and ground state.", "The crystal's relaxation began in space group P312 with 9 atoms in the primitive cell, and didn't keep that symmetry."]}, "run_times": {"this_property": ["r²SCAN+U+rVV10 single point, 10 runs (spin-polarised): from 10 s (18 atoms, 24 k-points) to 62 s (36 atoms, 12 k-points) on 16 vCPUs (Intel Xeon), summing to 5.7 min.", "UppASD, classical Heisenberg Monte Carlo temperature scan with the model's ground state (2 spins and 8 couplings per cell, supercells of some thousands of spins): 40 s on 16 vCPUs (AMD EPYC).", "Together these used 1.7 vCPU-hours."]}}